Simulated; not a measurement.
{"formula": "C8H12O8Si", "space_group": "P-42_1c", "property": "band gap under pressure", "method": {"name": "r²SCAN+rVV10, from cells of slightly less and more volume with the shape and atoms relaxed, at 0 K", "program": "dft", "known_error": "In our tests of r²SCAN on nine mostly stiff crystals without moments, the gap's dE/d ln V was on average 1.0 eV from the measured one and its dE/dP 7 meV per GPa, though a soft crystal's error per GPa can be many times that."}, "notes": ["Its molecules, chains or layers are only weakly bound to one another, so the modulus, and any slope per GPa, is rough.", "The remaining notes are on the crystal's structure and ground state.", "In a crystal of molecules, the gap in r²SCAN+rVV10 was typically 35 to 45% narrower than by G₀W₀ in our tests."], "caution": "Some of these results are doubtful; see the notes after them.", "values": {"gap_slope_with_pressure_meV_per_GPa": -78.4, "gap_slope_with_log_volume_eV": 0.94, "least_direct_gap_slope_with_log_volume_eV": 0.94, "hydrostatic_bulk_modulus_GPa": 12.0}, "structure": {"cell": {"a": 7.034, "c": 11.098}, "sites": [["H", "8e", 0.0679, 0.2147, 0.3482], ["H", "8e", 0.087, 0.6521, 0.2501], ["H", "8e", 0.1211, 0.1531, 0.7003], ["Si", "2a", 0, 0, 0], ["C", "8e", 0.0782, 0.7492, 0.3264], ["C", "8e", 0.1716, 0.6761, 0.9343], ["O", "8e", 0.0849, 0.8433, 0.9048], ["O", "8e", 0.1224, 0.681, 0.5373]], "relaxed_in": "r²SCAN+rVV10", "starting_structure": "a measured one from the Crystallography Open Database"}, "ground_state": {"method": "r²SCAN+rVV10", "program": "dft", "energy_above_hull_meV_per_atom": 179, "band_gap_eV": 5.14, "magnetic_order": "none"}, "notes_on_the_results": {"notes": ["With 2% less and more volume (steps of 0.02 in ln V), and the shape and atoms relaxed, the pressure changes by +0.26 and −0.22 GPa, which is a bulk modulus of 12.0 GPa. Each 1% of volume changes a by 0.39% and c by 0.23%.", "The r²SCAN+rVV10 gap changes by −20 meV when squeezed and by +18 meV when stretched, so dE/d ln V is 0.94 eV and dE/dP is −78.4 meV per GPa.", "The gap stays direct, so the least direct gap has nearly the same slope.", "A slope of under 1 eV in the volume is within the method's error, so even its sign is unsure.", "The remaining notes are on the crystal's structure and ground state.", "Its volume ends 8% smaller than in the measured structure from which it began. The calculation leaves out thermal and zero-point expansion."]}, "run_times": {"this_property": ["r²SCAN+rVV10 relaxation in a fixed cell, 5 runs (58 atoms, 72 k-points): from 10 s (1 step) to 47 s (8 steps) on 16 vCPUs, summing to 2.7 min.", "r²SCAN+rVV10 single point with band energies, 3 runs (58 atoms, 16 k-points, bands at 21 k-points): 8 to 20 s each on 16 vCPUs, summing to 44 s.", "Together these used 55 vCPU-minutes."]}}